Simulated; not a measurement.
{"formula": "Yb2SiS4", "space_group": "P2_1/m", "property": "orbital make-up of the electronic states", "method": {"name": "r²SCAN, with Löwdin's projections of the states", "program": "our DFT code", "known_error": "In our tests on 61 crystals, our DFT code and VASP agreed within 0.05 eV on a centre and 1 point on a share nine times in ten, but another choice of orbitals often changes a share by 10 to 60% of itself, and typically moves a centre by 0.1 eV, or by 0.3 for an early metal's d and 0.7 for a metal's p."}, "notes": ["Our DFT code projects the states on free atoms' orbitals, made orthogonal by Löwdin's method, and our own script averages over energy, so counts and shares are approximate.", "A shell's centre is the mean energy of the middle 80% of its filled states, over all its element's atoms, and its marks are the means around their 10% and 90% points. Its count includes its share of the bonds, so a formally empty shell has one too.", "Energies are from the valence-band top, and states are counted down to −12 eV, or −17 for Yb 5d, Si 3p and S 3p. A shell may have gaps between its marks, so its centre is a mean and needn't be a level. Weight in a distant band can pull a mark far out, and the centre too.", "The shares of the highest filled and the lowest empty state are means over any states that are degenerate with them. Those within 0.3 eV can differ, since a flatter band nearby can outweigh that state.", "The rest of the states lies in shells that aren't named, such as most elements' outer s, or in no orbital, as between the atoms. Most metals' empty p shells aren't projected on, so their neighbours' counts and shares take in part of that weight.", "The d shell of Yb is wide enough to take in part of the neighbours' states, so its weight in the filled states can be too high.", "These states are calculated without spin–orbit coupling, which would split Yb 4f, and could mix or swap the make-up of the band edges.", "The remaining notes are on the crystal's structure and ground state.", "r²SCAN binds trivalent Yb too weakly, by about 0.6 eV for each Yb atom beyond its usual error, and divalent YbCl₂ by 0.4, in our tests against measurement.", "r²SCAN puts ytterbium's filled 4f states too high, so the real gap may be much wider than r²SCAN's.", "With spin–orbit coupling a gap in r²SCAN is usually too narrow, so it needn't be nearer the real one than the gap without."], "caution": "The crystal's structure or ground state is in some doubt; see the notes after the results.", "values": {"filled_shells": {"Yb 5d": {"electrons_per_atom": 1.5, "centre_eV": null, "lower_mark_eV": null, "upper_mark_eV": -3.2}, "Yb 4f": {"electrons_per_atom": 13.9, "centre_eV": -0.16, "lower_mark_eV": -0.3, "upper_mark_eV": 0.0}, "Si 3p": {"electrons_per_atom": 2.2, "centre_eV": null, "lower_mark_eV": null, "upper_mark_eV": -5.6}, "S 3p": {"electrons_per_atom": 4.6, "centre_eV": -4.91, "lower_mark_eV": -7.5, "upper_mark_eV": -3.4}}, "shares_within_0.3_eV_of_the_valence_band_top_percent": {"Yb 4f": 99}, "shares_within_0.3_eV_of_the_conduction_band_bottom_percent": {"Yb 5d": 57, "Yb 4f": 14, "S 3p": 8, "Si 3p": 7, "the rest": 13}, "shares_of_the_highest_filled_state_percent": {"Yb 4f": 97, "S 3p": 3}, "shares_of_the_lowest_empty_state_percent": {"Yb 5d": 56, "Yb 4f": 19, "Si 3p": 7, "S 3p": 7, "the rest": 11}}, "structure": {"cell": {"a": 6.386, "b": 6.53, "c": 7.602, "beta": 107.46}, "sites": [["Yb", "2e", 0.2199, 0.25, 0.0538], ["Yb", "2e", 0.2515, 0.25, 0.563], ["Si", "2e", 0.7621, 0.25, 0.1939], ["S", "2e", 0.5718, 0.25, 0.3783], ["S", "2e", 0.5821, 0.25, 0.9119], ["S", "4f", 0.0118, 0.5015, 0.7463]], "relaxed_in": "r²SCAN", "starting_structure": "a calculated one from the Open Quantum Materials Database"}, "ground_state": {"method": "r²SCAN", "program": "our DFT code", "energy_above_hull_meV_per_atom": 62, "magnetic_order": "none"}, "notes_on_the_results": {"notes": ["Part of Yb 5d lies far down, among the s bands, which pull its lower mark down to −15.5 eV, and can pull its centre too, which comes out at −7.54 eV, so neither is given as a value.", "Part of Si 3p lies far down, among the s bands, which pull its lower mark down to −15.0 eV, and can pull its centre too, which comes out at −9.27 eV, so neither is given as a value.", "The remaining notes are on the crystal's structure and ground state.", "Another structure of this formula, one built by analogy with a form of Ca₂SiS₄, in space group Pnma, lies 54 meV per atom below the crystal.", "Spin–orbit coupling takes the ground state's density of states at the Fermi level from 0.00 to 5.66 per eV per atom."]}, "run_times": {"this_property": ["Our DFT code, r²SCAN single point with density of states (14 atoms, 100 k-points, 648-point k-mesh for the density of states): 55 s on 16 vCPUs (Intel Xeon)."]}}